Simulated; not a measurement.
{"formula": "K2Tl3InBr6", "space_group": "C2/m", "property": "refractive index and optical absorption", "method": {"name": "r²SCAN+rVV10 by independent particles, moved to HSE06's gap, without excitons, local fields, phonons or spin–orbit coupling", "program": "dft", "known_error": "In our tests on 54 crystals with direct gaps over 1.2 eV, it missed the refractive index measured below the gap by 3% on average, while Abbe numbers were about a quarter too high, and absorption near the edge was often only half the measured."}, "notes": ["If p, d or f levels of Tl form a band edge, spin–orbit coupling mixes them, which can shrink the spread between polarisations.", "The onsets share the error of HSE06's gap. In our tests on 150 semiconductors to which it gave 1 to 4 eV, HSE06 missed the measured gap by 0.3 eV on average, and was up to about 1 eV too narrow in ionic ones.", "In our tests on five halides of Tl or Pb, HSE06's gap with the coupling was 0.4 to 1.0 eV narrower than the measured one.", "Coordinates of k are in the reciprocal axes of the conventional cell.", "The remaining notes are on the crystal's structure and ground state.", "Without spin–orbit coupling, the gap in r²SCAN+rVV10 of a halide of Tl or Pb is typically about 10% too narrow.", "With spin–orbit coupling a gap in r²SCAN+rVV10 is usually too narrow, so it needn't be nearer the real one than the gap without."], "caution": "Some of these results are doubtful; see the notes after them.", "structure": {"cell": {"a": 20.283, "b": 4.631, "c": 9.337, "beta": 103.44}, "sites": [["K", "4i", 0.3331, 0, 0.1658], ["Tl", "2a", 0, 0, 0], ["Tl", "4i", 0.3339, 0, 0.6663], ["In", "2c", 0, 0, 0.5], ["Br", "4i", 0.167, 0, 0.5897], ["Br", "4i", 0.1682, 0, 0.0806], ["Br", "4i", 0.4971, 0, 0.2504]], "relaxed_in": "r²SCAN+rVV10", "starting_structure": "a calculated one from the Alexandria database"}, "values": {"refractive_index_at_long_wavelengths": 2.04, "electronic_permittivity": 4.17, "refractive_index_at_589_nm": 2.16, "refractive_index_at_589_nm_by_polarisation": {"nearly perpendicular to the bc plane": 2.15, "along b": 2.16, "at 3° from c": 2.17}, "birefringence_at_long_wavelengths": 0.009, "birefringence_at_589_nm": 0.018, "abbe_number": 10, "onset_of_direct_absorption_at_1_per_μm_eV": 2.82, "onset_above_band_gap_eV": 0.01, "onset_of_direct_absorption_at_10_per_μm_eV": 3.69, "direct_absorption_at_589_nm_per_μm": 0, "efficiency_of_an_ideal_solar_cell_0.5_μm_thick_by_direct_absorption_percent": 6.7}, "ground_state": {"method": "r²SCAN+rVV10", "program": "dft", "energy_above_hull_meV_per_atom": 31, "magnetic_order": "none"}, "notes_on_the_results": {"notes": ["Every transition is moved up by 0.44 eV, which makes the least direct gap 2.81 eV, as in HSE06. That is also its band gap, to within 0.02 eV.", "The transition across r²SCAN+rVV10's least direct gap, at the zone-boundary point k = (0.5, 0.5, 0), is allowed: its Kane energy 2|p|²/m is 1.74 eV, as a mean over polarisations.", "Some polarisation reaches 1 per μm at 2.81 eV, and at 2.97 eV all of them do, a spread of 0.16 eV. The first polarisation lies along b and the last perpendicular to the bc plane, 90° apart.", "Up to 10 eV, the mean ε₂, smoothed by 0.1 eV, has 5 peaks, of which the lowest in energy and the most prominent are 2.5 at 3.9 eV, 6.9 at 5.6 eV, 6.1 at 6.5 eV and 4.5 at 7.3 eV.", "Sunlight (AM1.5G) offers 3.1 mA/cm² above the band gap of 2.80 eV, of which a film 500 nm thick on a mirror, with no reflection at its front, absorbs 2.9. With only the radiative loss of a perfect absorber with that gap, a film's efficiency would be 6.7%.", "Spin–orbit coupling, which is left out, narrows the least direct gap by 0.13 eV, and may move the onsets by as much. The Abbe number would be lower, with the edge so near to blue light."]}, "run_times": {"this_property": ["HSE06 single point with band energies (12 atoms, 30 k-points, bands at 2 k-points): 33 s on 16 vCPUs (Intel Xeon).", "r²SCAN+rVV10 single point with independent-particle optics (12 atoms, 36 k-points, 129 bands, k·p interpolation between the k-points): 1.8 min on 4 vCPUs (Intel Xeon).", "r²SCAN+rVV10 single point with independent-particle optics (12 atoms, 36 k-points, 1 k-point for the optics, 25 empty bands): 47 s on 4 vCPUs (Intel Xeon).", "Together these used 19 vCPU-minutes."]}}